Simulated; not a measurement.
{"formula": "Ba3Fe2TiO9", "space_group": "P6_3mc", "property": "effective masses", "method": {"name": "r²SCAN+U without spin–orbit coupling or phonons, as the bare bands' conductivity masses, averaged over each edge's carriers at 300 K", "program": "The DFT code and BoltzTraP2 26.3.1"}, "notes": ["A carrier's mass is the harmonic mean over directions.", "The distance to the next band is the least at one k-point, among the states within 0.1 eV of the edge.", "The moments are held in their order, which a real crystal may have lost at 300 K. Another order, even of nearly the same energy, can halve or double a heavy mass.", "Values are capped at 50 mₑ. A heavier mass is only rough, and the interpolation's noise can make it far too light.", "These masses can depend strongly on the U, and with the same U two codes differed by a quarter in one of our tests. Real carriers in such a crystal may hop as small polarons, which are left out.", "The remaining notes are on the crystal's structure and ground state.", "In our tests on oxides, the gap in r²SCAN with a U missed measured ones by 0.5 eV on average, and was about as often too wide as too narrow.", "r²SCAN+U can choose the wrong magnetic order, or give one to a crystal that really has none."], "caution": "Some of these results are doubtful; see the notes after them.", "values": {"electron_mass_mₑ": 2.1, "electron_masses_by_direction_mₑ": {"in the ab plane": 1.4, "along c": "over 50"}, "electron_density_of_states_mass_mₑ": 4.9, "effective_density_of_conduction_states_at_300_K_per_cm3": 2.7e+20, "conduction_bottom_at": "L", "distance_to_the_next_conduction_band_of_its_spin_eV": 0.5, "hole_mass_mₑ": 3.9, "hole_masses_by_direction_mₑ": {"in the ab plane": 2.9, "along c": 13}, "hole_density_of_states_mass_mₑ": 3.4, "effective_density_of_valence_states_at_300_K_per_cm3": 1.6e+20, "valence_top_at": "Γ", "distance_to_the_next_valence_band_of_its_spin_eV": 0.05}, "structure": {"cell": {"a": 5.699, "c": 13.914}, "sites": [["Ba", "2a", 0, 0, 0], ["Ba", "2b", "1/3", "2/3", 0.1519], ["Ba", "2b", "1/3", "2/3", 0.8338], ["Fe", "2a", 0, 0, 0.247], ["Fe", "2b", "1/3", "2/3", 0.5906], ["Ti", "2b", "1/3", "2/3", 0.3972], ["O", "6c", 0.1672, 0.8328, 0.3314], ["O", "6c", 0.1723, 0.8277, 0.6662], ["O", "6c", 0.48, 0.52, 0.5038]], "relaxed_in": "r²SCAN+U (U = 2.5 eV on Fe and 1.4 eV on Ti)", "starting_structure": "a calculated one from the Materials Project"}, "ground_state": {"method": "r²SCAN+U", "program": "dft", "energy_above_hull_meV_per_atom": 10, "magnetic_order": "antiferromagnetic"}, "notes_on_the_results": {"notes": ["Electrons, whose edge lies at L: 1.42 mₑ in the ab plane and 200 along c, with a harmonic mean of 2.12. Their density-of-states mass, with all bands and valleys, is 4.89 mₑ. At the edge's own wavevector, the next band of its spin lies 0.72 eV higher. Among the states within 0.1 eV of the edge, that vertical distance falls to about 0.50 eV.", "The gap of these bands, 0.96 eV, is well under HSE06's, 1.91, but HSE06 can overstate the gaps of such compounds, so either may be the nearer."], "on_the_method": {"known_error": "We have no test on magnets or on bands as narrow as its holes', whose masses depend strongly on the functional and the U, and whose real carriers often hop as small polarons."}}, "run_times": {"this_property": ["r²SCAN+U single point with band energies, 5 runs (30 atoms, 147 k-points, spin-polarised): from 66 s (bands at 25 k-points) to 4.0 min (bands at 320 k-points) on 16 vCPUs (AMD EPYC), summing to 14 min.", "BoltzTraP2, band interpolation and Boltzmann transport (30 atoms, 20 bands, 332 irreducible k-points): 6 s on 4 vCPUs (Intel Xeon).", "Together these used 3.7 vCPU-hours."]}}